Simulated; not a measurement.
{"material": "amorphous Si₀.₆Al₀.₄O₁.₅₄N₀.₁₇ on 4H-SiC", "family": "amorphous insulators on GaN and silicon carbide", "design": {"channel": "4H-SiC", "host": "Si", "guest": "Al", "share": 0.4, "nitrogen": 0.1}, "what": "one periodic stack of amorphous Si₀.₆Al₀.₄O₁.₅₄N₀.₁₇ and 4H-SiC(0001), with two interfaces", "formula": "Al16C120H24N8O72Si144", "method": "Quenched from the melt with the learned potential PET-MAD, and partly relaxed in r²SCAN with the channel's inner planes held. The barriers use this stack's line-up, HSE06 edges for the channel, and dielectric-dependent PBE0 edges for the vibrating glass. The channel is two mirrored halves, whose backs are capped with hydrogen and face each other across a gap.", "check_against_measurements": {"summary": "Barriers for holes were compared with 18 photoemission values from three groups, mostly of simple oxides on GaN. A change of insulator within one group's values was 0.63 eV off, against 1.03 eV for predicting no change, but among the metal oxides alone it was hardly better than predicting no change. Barriers for electrons failed the same check (1.6 eV off, no better than no change), and oxynitrides, the interface's own dipole and the other properties are unchecked.", "properties": {"barrier for holes": {"bar": "missed, with an error in a change of 0.63 eV, where 0.5 was allowed and predicting no change gives 1.03", "least_change_taken_as_resolved": "0.65 eV"}}, "failed": {"barrier for electrons": "an error in a change of 1.63 eV, against a bar of 0.50 and 1.60 for predicting no change"}}, "known_limit": "Against 12 measured cases on GaN and SiC, ten of this method's conduction edges were within about 0.8 eV, as often high as low. MgO's was about 3 eV too low, and that of an oxide of Al and Ti 1.5 eV too high. So a change in the barrier for electrons between insulators was no better than predicting none.", "caveats": ["By our own rule, a cell is partly crystallised if its cations' strongest Bragg peak is over half a perfect crystal's. Glassy ones have 0.15 to 0.4 of it, and some lie between.", "The hybrid's gaps of these glasses can miss those of real films by about 2 eV either way. Silica's is 9.9 eV against a measured 8.9 (Afanas'ev and Stesmans, 2000), and MgO's barriers on GaN are 2.3 eV for holes and 0.1 for electrons, against a measured 1.2 and 2.8 (Supardan and colleagues, 2019)."], "against_photoemission": "This very pair wasn't compared. In the check's SiO₂ on 4H-SiC, the insulator's conduction edge over the channel's valence edge is 0.13 eV above one group's measured value, and the barrier for holes is 0.88 eV above one group's measured value. Nitrogen moves the valence edge, and this design may miss by another amount.", "quench_ps": 13.8, "partly_crystallised": false, "strongest_bragg_peak_of_the_cations": 0.193, "barriers_ev": {"electrons": 2.405, "holes": 2.314}, "r2scan_gap_at_one_k_point_ev": 2.343, "largest_force_left_ev_angstrom": 0.079, "structure_from_learned_potential": {"lattice_angstrom": [[9.228, 5.328, 0.0], [-9.228, 5.328, 0.0], [0.0, 0.0, 45.308]], "sites_fractional": [["Si", 0.0013, 0.5022, 0.6035], ["Si", 0.166, 0.8343, 0.6042], ["Si", 0.9938, 0.9947, 0.6078], ["Si", 0.1639, 0.3338, 0.6059], ["Si", 0.3286, 0.6633, 0.6059], ["Si", 0.3405, 0.176, 0.6072], ["Si", 0.5009, 0.5009, 0.6032], ["Si", 0.6626, 0.8317, 0.6036], ["Si", 0.4941, 0.9939, 0.6057], ["Si", 0.6703, 0.3324, 0.604], ["Si", 0.8323, 0.6612, 0.6026], ["Si", 0.8317, 0.1659, 0.6049], ["C", 0.166, 0.6677, 0.59], ["C", 0.3332, 0.005, 0.592], ["C", 0.1656, 0.1648, 0.5941], ["C", 0.3328, 0.4989, 0.5915], ["C", 0.4954, 0.8303, 0.5908], ["C", 0.5031, 0.3356, 0.5908], ["C", 0.6671, 0.6657, 0.5901], ["C", 0.8327, 0.9994, 0.5915], ["C", 0.6624, 0.1615, 0.5916], ["C", 0.8348, 0.4983, 0.5894], ["C", 0.9981, 0.8323, 0.5918], ["C", 0.9987, 0.3335, 0.5908], ["Si", 0.1667, 0.6668, 0.549], ["Si", 0.3336, 0.0016, 0.5498], ["Si", 0.1663, 0.1659, 0.5506], ["Si", 0.3331, 0.5002, 0.5495], ["Si", 0.4988, 0.8329, 0.5494], ["Si", 0.5002, 0.3333, 0.5491], ["Si", 0.6664, 0.6662, 0.5486], ["Si", 0.8338, 0.0003, 0.5496], ["Si", 0.6655, 0.165, 0.5496], ["Si", 0.8339, 0.4997, 0.5484], ["Si", 0.9999, 0.8337, 0.5495], ["Si", 0.9999, 0.3333, 0.5493], ["C", 0.1667, 0.5, 0.5355], ["C", 0.3333, 0.8333, 0.5355], ["C", 0.1667, 1.0, 0.5355], ["C", 0.3333, 0.3333, 0.5355], ["C", 0.5, 0.6667, 0.5355], ["C", 0.5, 0.1667, 0.5355], ["C", 0.6667, 0.5, 0.5355], ["C", 0.8333, 0.8333, 0.5355], ["C", 0.6667, 1.0, 0.5355], ["C", 0.8333, 0.3333, 0.5355], ["C", 0.0, 0.6667, 0.5355], ["C", 0.0, 0.1667, 0.5355], ["Si", 0.1667, 0.5, 0.4937], ["Si", 0.3333, 0.8333, 0.4937], ["Si", 0.1667, 1.0, 0.4937], ["Si", 0.3333, 0.3333, 0.4937], ["Si", 0.5, 0.6667, 0.4937], ["Si", 0.5, 0.1667, 0.4937], ["Si", 0.6667, 0.5, 0.4937], ["Si", 0.8333, 0.8333, 0.4937], ["Si", 0.6667, 1.0, 0.4937], ["Si", 0.8333, 0.3333, 0.4937], ["Si", 0.0, 0.6667, 0.4937], ["Si", 0.0, 0.1667, 0.4937], ["C", 0.1667, 0.6667, 0.4798], ["C", 0.3333, 0.0, 0.4798], ["C", 0.1667, 0.1667, 0.4798], ["C", 0.3333, 0.5, 0.4798], ["C", 0.5, 0.8333, 0.4798], ["C", 0.5, 0.3333, 0.4798], ["C", 0.6667, 0.6667, 0.4798], ["C", 0.8333, 0.0, 0.4798], ["C", 0.6667, 0.1667, 0.4798], ["C", 0.8333, 0.5, 0.4798], ["C", 0.0, 0.8333, 0.4798], ["C", 0.0, 0.3333, 0.4798], ["Si", 0.1667, 0.6667, 0.4381], ["Si", 0.3333, 0.0, 0.4381], ["Si", 0.1667, 0.1667, 0.4381], ["Si", 0.3333, 0.5, 0.4381], ["Si", 0.5, 0.8333, 0.4381], ["Si", 0.5, 0.3333, 0.4381], ["Si", 0.6667, 0.6667, 0.4381], ["Si", 0.8333, 0.0, 0.4381], ["Si", 0.6667, 0.1667, 0.4381], ["Si", 0.8333, 0.5, 0.4381], ["Si", 0.0, 0.8333, 0.4381], ["Si", 0.0, 0.3333, 0.4381], ["C", 1.0, 0.5, 0.4244], ["C", 0.1667, 0.8333, 0.4244], ["C", 0.0, 0.0, 0.4244], ["C", 0.1667, 0.3333, 0.4244], ["C", 0.3333, 0.6667, 0.4244], ["C", 0.3333, 0.1667, 0.4244], ["C", 0.5, 0.5, 0.4244], ["C", 0.6667, 0.8333, 0.4244], ["C", 0.5, 1.0, 0.4244], ["C", 0.6667, 0.3333, 0.4244], ["C", 0.8333, 0.6667, 0.4244], ["C", 0.8333, 0.1667, 0.4244], ["Si", 1.0, 0.5, 0.3826], ["Si", 0.1667, 0.8333, 0.3826], ["Si", 0.0, 0.0, 0.3826], ["Si", 0.1667, 0.3333, 0.3826], ["Si", 0.3333, 0.6667, 0.3826], ["Si", 0.3333, 0.1667, 0.3826], ["Si", 0.5, 0.5, 0.3826], ["Si", 0.6667, 0.8333, 0.3826], ["Si", 0.5, 1.0, 0.3826], ["Si", 0.6667, 0.3333, 0.3826], ["Si", 0.8333, 0.6667, 0.3826], ["Si", 0.8333, 0.1667, 0.3826], ["C", 0.1667, 0.6667, 0.3686], ["C", 0.3333, 0.0, 0.3686], ["C", 0.1667, 0.1667, 0.3686], ["C", 0.3333, 0.5, 0.3686], ["C", 0.5, 0.8333, 0.3686], ["C", 0.5, 0.3333, 0.3686], ["C", 0.6667, 0.6667, 0.3686], ["C", 0.8333, 0.0, 0.3686], ["C", 0.6667, 0.1667, 0.3686], ["C", 0.8333, 0.5, 0.3686], ["C", 0.0, 0.8333, 0.3686], ["C", 0.0, 0.3333, 0.3686], ["H", 0.1667, 0.6667, 0.345], ["H", 0.3333, 0.0, 0.345], ["H", 0.1667, 0.1667, 0.345], ["H", 0.3333, 0.5, 0.345], ["H", 0.5, 0.8333, 0.345], ["H", 0.5, 0.3333, 0.345], ["H", 0.6667, 0.6667, 0.345], ["H", 0.8333, 0.0, 0.345], ["H", 0.6667, 0.1667, 0.345], ["H", 0.8333, 0.5, 0.345], ["H", 0.0, 0.8333, 0.345], ["H", 0.0, 0.3333, 0.345], ["Si", 0.0032, 0.5071, 0.0004], ["Si", 0.1683, 0.8482, 0.9989], ["Si", 0.9975, 0.003, 0.9996], ["Si", 0.1709, 0.3445, 0.9983], ["Si", 0.3369, 0.6773, 0.0013], ["Si", 0.3439, 0.1745, 0.9992], ["Si", 0.5054, 0.509, 0.0012], ["Si", 0.6693, 0.8378, 0.0002], ["Si", 0.5043, 0.0089, 1.0], ["Si", 0.6712, 0.3381, 0.0008], ["Si", 0.8351, 0.6709, 0.0], ["Si", 0.8348, 0.1687, 0.0003], ["C", 0.1697, 0.6776, 0.0136], ["C", 0.338, 0.0066, 0.014], ["C", 0.1709, 0.1725, 0.0106], ["C", 0.3367, 0.508, 0.014], ["C", 0.5048, 0.8418, 0.0132], ["C", 0.5045, 0.341, 0.0141], ["C", 0.6706, 0.674, 0.0146], ["C", 0.8337, 0.0029, 0.0147], ["C", 0.6698, 0.1708, 0.0143], ["C", 0.8358, 0.5047, 0.0138], ["C", 0.0003, 0.8388, 0.0138], ["C", 0.0015, 0.3369, 0.0135], ["Si", 0.167, 0.6689, 0.0554], ["Si", 0.334, 0.0009, 0.0556], ["Si", 0.1675, 0.1678, 0.0545], ["Si", 0.3334, 0.501, 0.0556], ["Si", 0.501, 0.835, 0.0557], ["Si", 0.5006, 0.3345, 0.0557], ["Si", 0.6676, 0.6683, 0.0559], ["Si", 0.8332, 0.9999, 0.0559], ["Si", 0.6672, 0.1672, 0.0558], ["Si", 0.8336, 0.5007, 0.0556], ["Si", 0.0, 0.8342, 0.0555], ["Si", 0.0002, 0.3337, 0.0553], ["C", 0.1667, 0.5, 0.0693], ["C", 0.3333, 0.8333, 0.0693], ["C", 0.1667, 1.0, 0.0693], ["C", 0.3333, 0.3333, 0.0693], ["C", 0.5, 0.6667, 0.0693], ["C", 0.5, 0.1667, 0.0693], ["C", 0.6667, 0.5, 0.0693], ["C", 0.8333, 0.8333, 0.0693], ["C", 0.6667, 1.0, 0.0693], ["C", 0.8333, 0.3333, 0.0693], ["C", 0.0, 0.6667, 0.0693], ["C", 0.0, 0.1667, 0.0693], ["Si", 0.1667, 0.5, 0.1111], ["Si", 0.3333, 0.8333, 0.1111], ["Si", 0.1667, 1.0, 0.1111], ["Si", 0.3333, 0.3333, 0.1111], ["Si", 0.5, 0.6667, 0.1111], ["Si", 0.5, 0.1667, 0.1111], ["Si", 0.6667, 0.5, 0.1111], ["Si", 0.8333, 0.8333, 0.1111], ["Si", 0.6667, 1.0, 0.1111], ["Si", 0.8333, 0.3333, 0.1111], ["Si", 0.0, 0.6667, 0.1111], ["Si", 0.0, 0.1667, 0.1111], ["C", 0.1667, 0.6667, 0.1251], ["C", 0.3333, 0.0, 0.1251], ["C", 0.1667, 0.1667, 0.1251], ["C", 0.3333, 0.5, 0.1251], ["C", 0.5, 0.8333, 0.1251], ["C", 0.5, 0.3333, 0.1251], ["C", 0.6667, 0.6667, 0.1251], ["C", 0.8333, 0.0, 0.1251], ["C", 0.6667, 0.1667, 0.1251], ["C", 0.8333, 0.5, 0.1251], ["C", 0.0, 0.8333, 0.1251], ["C", 0.0, 0.3333, 0.1251], ["Si", 0.1667, 0.6667, 0.1667], ["Si", 0.3333, 0.0, 0.1667], ["Si", 0.1667, 0.1667, 0.1667], ["Si", 0.3333, 0.5, 0.1667], ["Si", 0.5, 0.8333, 0.1667], ["Si", 0.5, 0.3333, 0.1667], ["Si", 0.6667, 0.6667, 0.1667], ["Si", 0.8333, 0.0, 0.1667], ["Si", 0.6667, 0.1667, 0.1667], ["Si", 0.8333, 0.5, 0.1667], ["Si", 0.0, 0.8333, 0.1667], ["Si", 0.0, 0.3333, 0.1667], ["C", 1.0, 0.5, 0.1805], ["C", 0.1667, 0.8333, 0.1805], ["C", 0.0, 0.0, 0.1805], ["C", 0.1667, 0.3333, 0.1805], ["C", 0.3333, 0.6667, 0.1805], ["C", 0.3333, 0.1667, 0.1805], ["C", 0.5, 0.5, 0.1805], ["C", 0.6667, 0.8333, 0.1805], ["C", 0.5, 1.0, 0.1805], ["C", 0.6667, 0.3333, 0.1805], ["C", 0.8333, 0.6667, 0.1805], ["C", 0.8333, 0.1667, 0.1805], ["Si", 1.0, 0.5, 0.2223], ["Si", 0.1667, 0.8333, 0.2223], ["Si", 0.0, 0.0, 0.2223], ["Si", 0.1667, 0.3333, 0.2223], ["Si", 0.3333, 0.6667, 0.2223], ["Si", 0.3333, 0.1667, 0.2223], ["Si", 0.5, 0.5, 0.2223], ["Si", 0.6667, 0.8333, 0.2223], ["Si", 0.5, 1.0, 0.2223], ["Si", 0.6667, 0.3333, 0.2223], ["Si", 0.8333, 0.6667, 0.2223], ["Si", 0.8333, 0.1667, 0.2223], ["C", 0.1667, 0.6667, 0.2362], ["C", 0.3333, 0.0, 0.2362], ["C", 0.1667, 0.1667, 0.2362], ["C", 0.3333, 0.5, 0.2362], ["C", 0.5, 0.8333, 0.2362], ["C", 0.5, 0.3333, 0.2362], ["C", 0.6667, 0.6667, 0.2362], ["C", 0.8333, 0.0, 0.2362], ["C", 0.6667, 0.1667, 0.2362], ["C", 0.8333, 0.5, 0.2362], ["C", 0.0, 0.8333, 0.2362], ["C", 0.0, 0.3333, 0.2362], ["H", 0.1667, 0.6667, 0.2598], ["H", 0.3333, 0.0, 0.2598], ["H", 0.1667, 0.1667, 0.2598], ["H", 0.3333, 0.5, 0.2598], ["H", 0.5, 0.8333, 0.2598], ["H", 0.5, 0.3333, 0.2598], ["H", 0.6667, 0.6667, 0.2598], ["H", 0.8333, 0.0, 0.2598], ["H", 0.6667, 0.1667, 0.2598], ["H", 0.8333, 0.5, 0.2598], ["H", 0.0, 0.8333, 0.2598], ["H", 0.0, 0.3333, 0.2598], ["O", 0.5419, 0.2165, 0.9139], ["O", 0.6119, 0.4356, 0.6833], ["O", 0.7719, 0.5946, 0.8245], ["Si", 0.4545, 0.362, 0.6649], ["Al", 0.9236, 0.6998, 0.8048], ["Si", 0.1372, 0.0449, 0.789], ["O", 0.1898, 0.041, 0.7561], ["O", 0.7203, 0.5996, 0.7331], ["Si", 0.2759, 0.7059, 0.7151], ["O", 0.9967, 0.5077, 0.641], ["O", 0.4892, 0.6582, 0.9212], ["O", 0.013, 0.8796, 0.7989], ["Al", 0.2393, 0.3811, 0.7807], ["Al", 0.9796, 0.1942, 0.8205], ["N", 0.1005, 0.1815, 0.7947], ["O", 0.339, 0.6908, 0.9644], ["O", 0.3763, 0.2204, 0.6434], ["Si", 0.8846, 0.3957, 0.7847], ["O", 0.0076, 0.8231, 0.9164], ["O", 0.3826, 0.1785, 0.9639], ["O", 0.374, 0.3863, 0.9074], ["O", 0.2952, 0.9434, 0.9153], ["O", 0.3091, 0.397, 0.7441], ["N", 0.6667, 0.8377, 0.9587], ["Si", 0.3437, 0.4736, 0.7127], ["O", 0.9728, 0.3411, 0.6849], ["O", 0.2621, 0.7771, 0.87], ["Al", 0.6846, 0.6823, 0.6554], ["Al", 0.4312, 0.5865, 0.8368], ["Al", 0.147, 0.4819, 0.6613], ["O", 0.6916, 0.3449, 0.6393], ["O", 0.975, 0.9716, 0.6436], ["O", 0.3971, 0.1067, 0.7077], ["Si", 0.927, 0.1678, 0.8901], ["O", 0.1796, 0.378, 0.9632], ["O", 0.8233, 0.1375, 0.9643], ["Si", 0.8347, 0.1774, 0.676], ["Si", 0.3139, 0.8196, 0.6541], ["Al", 0.5667, 0.2498, 0.8759], ["N", 0.5129, 0.2947, 0.8375], ["O", 0.6634, 0.3146, 0.965], ["O", 0.8158, 0.6374, 0.6396], ["Si", 0.8867, 0.4236, 0.8843], ["Si", 0.2265, 0.2332, 0.8988], ["Al", 0.1683, 0.5246, 0.9487], ["O", 0.4179, 0.7659, 0.7343], ["O", 0.5624, 0.8398, 0.7819], ["O", 0.1401, 0.6733, 0.7384], ["O", 0.51, 0.0164, 0.81], ["O", 0.2769, 0.0938, 0.8124], ["N", 0.3519, 0.4344, 0.8131], ["O", 0.6003, 0.04, 0.7421], ["O", 0.5009, 0.9007, 0.9056], ["Si", 0.9339, 0.9512, 0.6794], ["Si", 0.8328, 0.0055, 0.9477], ["O", 0.9977, 0.5939, 0.7895], ["O", 0.1812, 0.5092, 0.7768], ["Si", 0.682, 0.7147, 0.7166], ["O", 0.1873, 0.1037, 0.922], ["O", 0.5457, 0.5803, 0.8647], ["O", 0.6538, 0.8095, 0.6388], ["O", 0.3356, 0.3559, 0.6879], ["Si", 0.442, 0.545, 0.8925], ["Si", 0.1566, 0.9412, 0.9299], ["O", 0.1612, 0.3503, 0.6412], ["Al", 0.2286, 0.0572, 0.7192], ["Si", 0.1638, 0.6459, 0.7741], ["Si", 0.7071, 0.4626, 0.7147], ["Al", 0.5718, 0.1478, 0.7173], ["O", 0.311, 0.5518, 0.8722], ["O", 0.9647, 0.9943, 0.9637], ["O", 0.042, 0.5067, 0.8658], ["O", 0.5095, 0.6108, 0.7064], ["O", 0.7041, 0.6345, 0.9161], ["Si", 0.3784, 0.9184, 0.8887], ["Si", 0.6248, 0.6602, 0.9429], ["O", 0.0189, 0.5192, 0.9652], ["O", 0.8679, 0.5079, 0.6979], ["O", 0.9229, 0.1281, 0.8555], ["O", 0.0784, 0.9899, 0.6975], ["O", 0.6921, 0.1674, 0.6888], ["Al", 0.4341, 0.1011, 0.8271], ["O", 0.697, 0.8458, 0.7364], ["N", 0.2147, 0.5315, 0.7028], ["O", 0.5172, 0.5082, 0.6416], ["O", 0.9148, 0.387, 0.7503], ["O", 0.5099, 0.0216, 0.9622], ["O", 0.1984, 0.6035, 0.9153], ["O", 0.2851, 0.7894, 0.7899], ["O", 0.8921, 0.5201, 0.9113], ["Al", 0.9979, 0.4521, 0.7164], ["O", 0.5233, 0.5304, 0.9655], ["O", 0.4626, 0.9614, 0.6416], ["O", 0.8574, 0.2676, 0.8972], ["O", 0.7333, 0.3745, 0.7968], ["O", 0.8215, 0.6678, 0.9644], ["Al", 0.8333, 0.4905, 0.6578], ["O", 0.8455, 0.0264, 0.9126], ["Si", 0.4504, 0.8489, 0.8044], ["Si", 0.5763, 0.8846, 0.7478], ["Al", 0.8712, 0.6541, 0.9265], ["O", 0.1656, 0.8875, 0.9641], ["O", 0.8325, 0.1683, 0.6403], ["Al", 0.4837, 0.816, 0.939], ["O", 0.4433, 0.7511, 0.8313], ["O", 0.2887, 0.8161, 0.6897], ["O", 0.1785, 0.8347, 0.6403], ["O", 0.8801, 0.0644, 0.6884], ["O", 0.9301, 0.312, 0.8071], ["O", 0.6428, 0.321, 0.7332], ["O", 0.2459, 0.2009, 0.8651], ["Al", 0.3305, 0.2754, 0.8311], ["Si", 0.5236, 0.1828, 0.9481], ["N", 0.3015, 0.6597, 0.6435], ["Si", 0.1978, 0.6104, 0.8805], ["Si", 0.6925, 0.4175, 0.8296], ["O", 0.446, 0.0565, 0.8657], ["N", 0.7482, 0.3749, 0.8612], ["O", 0.0933, 0.2655, 0.901], ["N", 0.7903, 0.7792, 0.687]]}, "structure_after_r2scan": {"lattice_angstrom": [[9.228, 5.328, 0.0], [-9.228, 5.328, 0.0], [0.0, 0.0, 45.308]], "sites_fractional": [["Si", 0.0003, 0.4992, 0.6035], ["Si", 0.1647, 0.8313, 0.6041], ["Si", 0.9933, 0.9917, 0.6077], ["Si", 0.1632, 0.3304, 0.6057], ["Si", 0.3276, 0.6603, 0.6058], ["Si", 0.3393, 0.1723, 0.6067], ["Si", 0.4998, 0.4977, 0.6031], ["Si", 0.6619, 0.8291, 0.6039], ["Si", 0.4924, 0.9903, 0.6061], ["Si", 0.6693, 0.3293, 0.6041], ["Si", 0.8317, 0.6588, 0.6026], ["Si", 0.8309, 0.1625, 0.6052], ["C", 0.1651, 0.665, 0.59], ["C", 0.3323, 0.002, 0.5919], ["C", 0.1646, 0.1619, 0.594], ["C", 0.3321, 0.4963, 0.5914], ["C", 0.4953, 0.8281, 0.591], ["C", 0.5026, 0.333, 0.5907], ["C", 0.6663, 0.6632, 0.5901], ["C", 0.8319, 0.9968, 0.5916], ["C", 0.6615, 0.1585, 0.5919], ["C", 0.834, 0.4959, 0.5895], ["C", 0.9973, 0.8298, 0.5917], ["C", 0.9976, 0.3305, 0.591], ["Si", 0.1664, 0.6663, 0.549], ["Si", 0.3335, 0.0011, 0.5498], ["Si", 0.166, 0.1653, 0.5506], ["Si", 0.3331, 0.4998, 0.5495], ["Si", 0.4988, 0.8325, 0.5495], ["Si", 0.5003, 0.333, 0.5491], ["Si", 0.6664, 0.6659, 0.5488], ["Si", 0.8335, 0.9997, 0.5498], ["Si", 0.6651, 0.1643, 0.5498], ["Si", 0.8338, 0.4994, 0.5485], ["Si", 0.9997, 0.8331, 0.5495], ["Si", 0.9995, 0.3328, 0.5494], ["C", 0.1667, 0.5, 0.5355], ["C", 0.3333, 0.8333, 0.5355], ["C", 0.1667, 1.0, 0.5355], ["C", 0.3333, 0.3333, 0.5355], ["C", 0.5, 0.6667, 0.5355], ["C", 0.5, 0.1667, 0.5355], ["C", 0.6667, 0.5, 0.5355], ["C", 0.8333, 0.8333, 0.5355], ["C", 0.6667, 1.0, 0.5355], ["C", 0.8333, 0.3333, 0.5355], ["C", 0.0, 0.6667, 0.5355], ["C", 0.0, 0.1667, 0.5355], ["Si", 0.1667, 0.5, 0.4937], ["Si", 0.3333, 0.8333, 0.4937], ["Si", 0.1667, 1.0, 0.4937], ["Si", 0.3333, 0.3333, 0.4937], ["Si", 0.5, 0.6667, 0.4937], ["Si", 0.5, 0.1667, 0.4937], ["Si", 0.6667, 0.5, 0.4937], ["Si", 0.8333, 0.8333, 0.4937], ["Si", 0.6667, 1.0, 0.4937], ["Si", 0.8333, 0.3333, 0.4937], ["Si", 0.0, 0.6667, 0.4937], ["Si", 0.0, 0.1667, 0.4937], ["C", 0.1667, 0.6667, 0.4798], ["C", 0.3333, 0.0, 0.4798], ["C", 0.1667, 0.1667, 0.4798], ["C", 0.3333, 0.5, 0.4798], ["C", 0.5, 0.8333, 0.4798], ["C", 0.5, 0.3333, 0.4798], ["C", 0.6667, 0.6667, 0.4798], ["C", 0.8333, 0.0, 0.4798], ["C", 0.6667, 0.1667, 0.4798], ["C", 0.8333, 0.5, 0.4798], ["C", 0.0, 0.8333, 0.4798], ["C", 0.0, 0.3333, 0.4798], ["Si", 0.1667, 0.6667, 0.4381], ["Si", 0.3333, 0.0, 0.4381], ["Si", 0.1667, 0.1667, 0.4381], ["Si", 0.3333, 0.5, 0.4381], ["Si", 0.5, 0.8333, 0.4381], ["Si", 0.5, 0.3333, 0.4381], ["Si", 0.6667, 0.6667, 0.4381], ["Si", 0.8333, 0.0, 0.4381], ["Si", 0.6667, 0.1667, 0.4381], ["Si", 0.8333, 0.5, 0.4381], ["Si", 0.0, 0.8333, 0.4381], ["Si", 0.0, 0.3333, 0.4381], ["C", 1.0, 0.5, 0.4244], ["C", 0.1667, 0.8333, 0.4244], ["C", 0.0, 0.0, 0.4244], ["C", 0.1667, 0.3333, 0.4244], ["C", 0.3333, 0.6667, 0.4244], ["C", 0.3333, 0.1667, 0.4244], ["C", 0.5, 0.5, 0.4244], ["C", 0.6667, 0.8333, 0.4244], ["C", 0.5, 1.0, 0.4244], ["C", 0.6667, 0.3333, 0.4244], ["C", 0.8333, 0.6667, 0.4244], ["C", 0.8333, 0.1667, 0.4244], ["Si", 1.0, 0.5, 0.3826], ["Si", 0.1667, 0.8333, 0.3826], ["Si", 0.0, 0.0, 0.3826], ["Si", 0.1667, 0.3333, 0.3826], ["Si", 0.3333, 0.6667, 0.3826], ["Si", 0.3333, 0.1667, 0.3826], ["Si", 0.5, 0.5, 0.3826], ["Si", 0.6667, 0.8333, 0.3826], ["Si", 0.5, 1.0, 0.3826], ["Si", 0.6667, 0.3333, 0.3826], ["Si", 0.8333, 0.6667, 0.3826], ["Si", 0.8333, 0.1667, 0.3826], ["C", 0.1667, 0.6667, 0.3686], ["C", 0.3333, 0.0, 0.3686], ["C", 0.1667, 0.1667, 0.3686], ["C", 0.3333, 0.5, 0.3686], ["C", 0.5, 0.8333, 0.3686], ["C", 0.5, 0.3333, 0.3686], ["C", 0.6667, 0.6667, 0.3686], ["C", 0.8333, 0.0, 0.3686], ["C", 0.6667, 0.1667, 0.3686], ["C", 0.8333, 0.5, 0.3686], ["C", 0.0, 0.8333, 0.3686], ["C", 0.0, 0.3333, 0.3686], ["H", 0.1667, 0.6667, 0.345], ["H", 0.3333, 0.0, 0.345], ["H", 0.1667, 0.1667, 0.345], ["H", 0.3333, 0.5, 0.345], ["H", 0.5, 0.8333, 0.345], ["H", 0.5, 0.3333, 0.345], ["H", 0.6667, 0.6667, 0.345], ["H", 0.8333, 0.0, 0.345], ["H", 0.6667, 0.1667, 0.345], ["H", 0.8333, 0.5, 0.345], ["H", 0.0, 0.8333, 0.345], ["H", 0.0, 0.3333, 0.345], ["Si", 0.0013, 0.5044, 0.0003], ["Si", 0.1672, 0.8431, 0.9991], ["Si", 0.9964, 0.9999, 0.9996], ["Si", 0.1679, 0.3402, 0.9985], ["Si", 0.3355, 0.6729, 0.0011], ["Si", 0.3411, 0.1715, 0.9992], ["Si", 0.5022, 0.5031, 0.0017], ["Si", 0.6667, 0.833, 0.0001], ["Si", 0.5022, 0.0077, 0.9996], ["Si", 0.6688, 0.3354, 0.0007], ["Si", 0.8311, 0.6676, 0.0001], ["Si", 0.8322, 0.1641, 0.9999], ["C", 0.1688, 0.674, 0.0136], ["C", 0.3353, 0.0036, 0.014], ["C", 0.1687, 0.1695, 0.0108], ["C", 0.3347, 0.5042, 0.014], ["C", 0.5029, 0.8393, 0.0127], ["C", 0.5024, 0.3371, 0.0146], ["C", 0.6678, 0.6701, 0.0148], ["C", 0.8319, 0.9993, 0.0145], ["C", 0.6691, 0.169, 0.0142], ["C", 0.8341, 0.5029, 0.0135], ["C", 0.9983, 0.8349, 0.0135], ["C", 0.9985, 0.3336, 0.0133], ["Si", 0.1671, 0.6683, 0.0553], ["Si", 0.3337, 0.0004, 0.0554], ["Si", 0.1672, 0.1672, 0.0545], ["Si", 0.3331, 0.5003, 0.0556], ["Si", 0.5007, 0.8348, 0.0554], ["Si", 0.5002, 0.3336, 0.0558], ["Si", 0.6673, 0.6678, 0.056], ["Si", 0.8327, 0.9993, 0.0558], ["Si", 0.6672, 0.1669, 0.0556], ["Si", 0.8333, 0.5003, 0.0554], ["Si", 0.9995, 0.8334, 0.0553], ["Si", 0.9993, 0.3329, 0.0551], ["C", 0.1667, 0.5, 0.0693], ["C", 0.3333, 0.8333, 0.0693], ["C", 0.1667, 1.0, 0.0693], ["C", 0.3333, 0.3333, 0.0693], ["C", 0.5, 0.6667, 0.0693], ["C", 0.5, 0.1667, 0.0693], ["C", 0.6667, 0.5, 0.0693], ["C", 0.8333, 0.8333, 0.0693], ["C", 0.6667, 1.0, 0.0693], ["C", 0.8333, 0.3333, 0.0693], ["C", 0.0, 0.6667, 0.0693], ["C", 0.0, 0.1667, 0.0693], ["Si", 0.1667, 0.5, 0.1111], ["Si", 0.3333, 0.8333, 0.1111], ["Si", 0.1667, 1.0, 0.1111], ["Si", 0.3333, 0.3333, 0.1111], ["Si", 0.5, 0.6667, 0.1111], ["Si", 0.5, 0.1667, 0.1111], ["Si", 0.6667, 0.5, 0.1111], ["Si", 0.8333, 0.8333, 0.1111], ["Si", 0.6667, 1.0, 0.1111], ["Si", 0.8333, 0.3333, 0.1111], ["Si", 0.0, 0.6667, 0.1111], ["Si", 0.0, 0.1667, 0.1111], ["C", 0.1667, 0.6667, 0.1251], ["C", 0.3333, 0.0, 0.1251], ["C", 0.1667, 0.1667, 0.1251], ["C", 0.3333, 0.5, 0.1251], ["C", 0.5, 0.8333, 0.1251], ["C", 0.5, 0.3333, 0.1251], ["C", 0.6667, 0.6667, 0.1251], ["C", 0.8333, 0.0, 0.1251], ["C", 0.6667, 0.1667, 0.1251], ["C", 0.8333, 0.5, 0.1251], ["C", 0.0, 0.8333, 0.1251], ["C", 0.0, 0.3333, 0.1251], ["Si", 0.1667, 0.6667, 0.1667], ["Si", 0.3333, 0.0, 0.1667], ["Si", 0.1667, 0.1667, 0.1667], ["Si", 0.3333, 0.5, 0.1667], ["Si", 0.5, 0.8333, 0.1667], ["Si", 0.5, 0.3333, 0.1667], ["Si", 0.6667, 0.6667, 0.1667], ["Si", 0.8333, 0.0, 0.1667], ["Si", 0.6667, 0.1667, 0.1667], ["Si", 0.8333, 0.5, 0.1667], ["Si", 0.0, 0.8333, 0.1667], ["Si", 0.0, 0.3333, 0.1667], ["C", 1.0, 0.5, 0.1805], ["C", 0.1667, 0.8333, 0.1805], ["C", 0.0, 0.0, 0.1805], ["C", 0.1667, 0.3333, 0.1805], ["C", 0.3333, 0.6667, 0.1805], ["C", 0.3333, 0.1667, 0.1805], ["C", 0.5, 0.5, 0.1805], ["C", 0.6667, 0.8333, 0.1805], ["C", 0.5, 1.0, 0.1805], ["C", 0.6667, 0.3333, 0.1805], ["C", 0.8333, 0.6667, 0.1805], ["C", 0.8333, 0.1667, 0.1805], ["Si", 1.0, 0.5, 0.2223], ["Si", 0.1667, 0.8333, 0.2223], ["Si", 0.0, 0.0, 0.2223], ["Si", 0.1667, 0.3333, 0.2223], ["Si", 0.3333, 0.6667, 0.2223], ["Si", 0.3333, 0.1667, 0.2223], ["Si", 0.5, 0.5, 0.2223], ["Si", 0.6667, 0.8333, 0.2223], ["Si", 0.5, 1.0, 0.2223], ["Si", 0.6667, 0.3333, 0.2223], ["Si", 0.8333, 0.6667, 0.2223], ["Si", 0.8333, 0.1667, 0.2223], ["C", 0.1667, 0.6667, 0.2362], ["C", 0.3333, 0.0, 0.2362], ["C", 0.1667, 0.1667, 0.2362], ["C", 0.3333, 0.5, 0.2362], ["C", 0.5, 0.8333, 0.2362], ["C", 0.5, 0.3333, 0.2362], ["C", 0.6667, 0.6667, 0.2362], ["C", 0.8333, 0.0, 0.2362], ["C", 0.6667, 0.1667, 0.2362], ["C", 0.8333, 0.5, 0.2362], ["C", 0.0, 0.8333, 0.2362], ["C", 0.0, 0.3333, 0.2362], ["H", 0.1667, 0.6667, 0.2598], ["H", 0.3333, 0.0, 0.2598], ["H", 0.1667, 0.1667, 0.2598], ["H", 0.3333, 0.5, 0.2598], ["H", 0.5, 0.8333, 0.2598], ["H", 0.5, 0.3333, 0.2598], ["H", 0.6667, 0.6667, 0.2598], ["H", 0.8333, 0.0, 0.2598], ["H", 0.6667, 0.1667, 0.2598], ["H", 0.8333, 0.5, 0.2598], ["H", 0.0, 0.8333, 0.2598], ["H", 0.0, 0.3333, 0.2598], ["O", 0.5367, 0.2047, 0.9138], ["O", 0.6104, 0.427, 0.6833], ["O", 0.7627, 0.5668, 0.8226], ["Si", 0.4546, 0.3545, 0.6644], ["Al", 0.9157, 0.6733, 0.8037], ["Si", 0.1344, 0.0177, 0.7885], ["O", 0.1888, 0.0111, 0.7559], ["O", 0.7209, 0.5899, 0.733], ["Si", 0.2729, 0.6918, 0.7149], ["O", 0.9951, 0.5024, 0.641], ["O", 0.4948, 0.6367, 0.921], ["O", 0.0092, 0.8523, 0.7982], ["Al", 0.2364, 0.3546, 0.7801], ["Al", 0.9804, 0.1698, 0.8199], ["N", 0.0965, 0.1539, 0.7933], ["O", 0.3372, 0.6797, 0.964], ["O", 0.3767, 0.2139, 0.6429], ["Si", 0.8794, 0.3679, 0.7843], ["O", 0.0021, 0.7985, 0.9169], ["O", 0.3793, 0.1784, 0.9639], ["O", 0.3699, 0.3616, 0.9086], ["O", 0.2874, 0.915, 0.9145], ["O", 0.3102, 0.3802, 0.7436], ["N", 0.6663, 0.8251, 0.9584], ["Si", 0.3431, 0.4606, 0.7126], ["O", 0.9738, 0.3338, 0.6847], ["O", 0.266, 0.7546, 0.869], ["Al", 0.6824, 0.6772, 0.6554], ["Al", 0.4283, 0.5558, 0.8373], ["Al", 0.1471, 0.4751, 0.6612], ["O", 0.6909, 0.3406, 0.6394], ["O", 0.9745, 0.9649, 0.6434], ["O", 0.3988, 0.0868, 0.7085], ["Si", 0.925, 0.1451, 0.8893], ["O", 0.1718, 0.3696, 0.9634], ["O", 0.8197, 0.1274, 0.9639], ["Si", 0.8374, 0.1689, 0.6763], ["Si", 0.3081, 0.8119, 0.6544], ["Al", 0.564, 0.2294, 0.8757], ["N", 0.5096, 0.2675, 0.8369], ["O", 0.6604, 0.3179, 0.9647], ["O", 0.814, 0.6325, 0.6395], ["Si", 0.8857, 0.4013, 0.8834], ["Si", 0.2244, 0.2103, 0.8988], ["Al", 0.1632, 0.5161, 0.9488], ["O", 0.4181, 0.763, 0.733], ["O", 0.5544, 0.8124, 0.7812], ["O", 0.1341, 0.6481, 0.7387], ["O", 0.5026, 0.9849, 0.8109], ["O", 0.2718, 0.0655, 0.8126], ["N", 0.3445, 0.4053, 0.8132], ["O", 0.6054, 0.032, 0.7443], ["O", 0.5002, 0.8801, 0.9059], ["Si", 0.9362, 0.9424, 0.6793], ["Si", 0.8288, 0.9939, 0.9478], ["O", 0.9914, 0.5657, 0.7895], ["O", 0.175, 0.4805, 0.7762], ["Si", 0.6826, 0.7051, 0.7165], ["O", 0.184, 0.0797, 0.9217], ["O", 0.5422, 0.5465, 0.8648], ["O", 0.6525, 0.8049, 0.639], ["O", 0.335, 0.3461, 0.6872], ["Si", 0.444, 0.5194, 0.8932], ["Si", 0.153, 0.9182, 0.9295], ["O", 0.1619, 0.3451, 0.6409], ["Al", 0.2282, 0.0325, 0.7191], ["Si", 0.1573, 0.6168, 0.7744], ["Si", 0.7047, 0.4517, 0.7146], ["Al", 0.5748, 0.1357, 0.7185], ["O", 0.3123, 0.5278, 0.8728], ["O", 0.9631, 0.9872, 0.9637], ["O", 0.0434, 0.484, 0.8655], ["O", 0.5096, 0.5998, 0.7067], ["O", 0.6989, 0.6033, 0.916], ["Si", 0.3774, 0.8955, 0.8887], ["Si", 0.6385, 0.6441, 0.9445], ["O", 0.0169, 0.5192, 0.9649], ["O", 0.8654, 0.4972, 0.6978], ["O", 0.9207, 0.1037, 0.8549], ["O", 0.0808, 0.9767, 0.6969], ["O", 0.6941, 0.1542, 0.69], ["Al", 0.4295, 0.0735, 0.8274], ["O", 0.6969, 0.8361, 0.7362], ["N", 0.2178, 0.5201, 0.7025], ["O", 0.5165, 0.5024, 0.6415], ["O", 0.9091, 0.3627, 0.7497], ["O", 0.5094, 0.0279, 0.9628], ["O", 0.2013, 0.5884, 0.915], ["O", 0.2785, 0.7579, 0.7908], ["O", 0.8937, 0.4971, 0.9109], ["Al", 0.9944, 0.4399, 0.7168], ["O", 0.5198, 0.5189, 0.9661], ["O", 0.4573, 0.954, 0.6419], ["O", 0.8557, 0.2452, 0.8961], ["O", 0.7277, 0.3439, 0.7965], ["O", 0.806, 0.6592, 0.9638], ["Al", 0.8323, 0.4859, 0.6576], ["O", 0.8426, 0.007, 0.9126], ["Si", 0.4451, 0.8184, 0.8048], ["Si", 0.5756, 0.873, 0.7481], ["Al", 0.868, 0.628, 0.9259], ["O", 0.1646, 0.8749, 0.9641], ["O", 0.8317, 0.1605, 0.6407], ["Al", 0.4816, 0.7833, 0.9374], ["O", 0.4445, 0.7213, 0.8311], ["O", 0.2718, 0.7975, 0.6898], ["O", 0.1751, 0.8293, 0.6402], ["O", 0.8868, 0.0586, 0.6886], ["O", 0.9278, 0.2854, 0.8065], ["O", 0.6412, 0.3107, 0.7332], ["O", 0.2466, 0.1772, 0.8654], ["Al", 0.3268, 0.2477, 0.831], ["Si", 0.5209, 0.1816, 0.9484], ["N", 0.2986, 0.6544, 0.6434], ["Si", 0.1997, 0.5882, 0.8801], ["Si", 0.6877, 0.391, 0.8289], ["O", 0.4456, 0.035, 0.8662], ["N", 0.7463, 0.3556, 0.8609], ["O", 0.091, 0.242, 0.9004], ["N", 0.7908, 0.7711, 0.687]]}, "definitions": "The barrier for holes is the channel's valence edge less the insulator's, and that for electrons is the insulator's conduction edge less the channel's. By our own rule, the glass's valence edge passes over one filled level for every 20 anions, which in oxides usually puts it 0.2 to 0.7 eV under the highest, and with nitrogen can put it further. Its conduction edge passes over up to as many empty levels that are spread over fewer than ten atoms.", "run_times": ["r²SCAN and HSE06 on the channel's crystal (8 atoms): 8 s on 16 vCPUs (Intel Xeon).", "melt, quench and vibrations of the glass with PET-MAD, 6 runs (122 atoms): 3,260 to 3,949 s each on 4 vCPUs (AMD EPYC).", "r²SCAN relaxation of the glass in the DFT code, 6 runs (122 atoms): 110 to 464 s each on 16 vCPUs (AMD EPYC, Intel Xeon).", "levels of the glass in the DFT code, once with HSE06 and twice with dielectric-dependent PBE0, 6 runs (122 atoms): 209 to 330 s each on 16 vCPUs (AMD EPYC, Intel Xeon).", "melt and quench of the insulator on the channel with PET-MAD, 10 runs (288 atoms): 616 to 1,134 s each on 16 vCPUs (Intel Xeon).", "r²SCAN relaxation of the stack in the DFT code, 10 runs (384 atoms): 142 to 555 s each on 16 vCPUs (AMD EPYC, Intel Xeon)."]}